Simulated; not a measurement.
{"material": "amorphous SiO₂/largely crystalline HfO₂ with an oxide layer of 50% La and 50% Lu, at 10.9×10¹⁴ cations/cm²", "family": "thinner and thicker dipole layers between amorphous silica and largely crystalline hafnia", "design": {"dopant": "La", "codopant": "Lu", "share": 50, "cations": 12}, "added_cations_1e14_per_cm2": {"La": 5.44, "Lu": 5.44}, "method": "Learned potentials made this structure. NEP89 quenched the two films, and PET-MAD relaxed them, and then, with every mass set to 25 u, melted the middle of the stack at 5000 K, held it at 3200 K for 4.5 ps, cooled it to 1400 K in 9 ps and then to 100 K, and relaxed it. r²SCAN at 500 eV (PAW, Γ point, dipole correction) then relaxed it for up to 12 steps, towards 0.12 eV/Å. Atoms tagged 0 stayed where the potentials put them, and those tagged 2 moved as one body. The undoped stacks' and crystalline oxides' values were calculated beforehand in the DFT code, with the same PAW files. A threshold shift is the vacuum step of a blank, which is the same stack with a layer of HfO₂, less this stack's. The blank's layer has as many cations as this one. What HSE06 adds to the blank is taken from a blank with eight. No cell was tested for whether bonds still join the silica to the hafnia.", "check_against_measurements": "At this dose the method failed its check. With La, Al and Y, mean shifts from the blank were 0.37 V off, where predicting no shift gives 0.29, though the three came out in the measured order. From the stack with no layer, which wasn't the check's zero, they were 0.20 V off. The measured values were interpolated or scaled from other doses, and the other elements and quantities are unchecked at this one. Measured with La alone, in other stacks: −55 mV for each 10¹⁴/cm² (Suarez-Segovia et al., IEEE Electron Device Letters), and −0.35 V from a cap of unknown dose (Sato et al., VLSI Symposium 2008). No measured shift was compared for Lu.", "limits": "There is no silicon channel, gate metal or fixed charge, and the layer was put at the interface by hand. The potentials have no explicit long-range electrostatics. PET-MAD's energies favour large dipoles more than r²SCAN's do, so it probably exaggerates differences between layers. The slab's free faces can set its gap. The melt's height is fixed by an assumed volume for each oxide, which the added thickness mostly repeats.", "note": "This is one small glass. Its step scatters from glass to glass by 0.6 to 1.2 V, depending on the layer, so only the mean of many is a prediction. A state's shares are as the DFT code divides it among the atoms, and another division would give other shares.", "zero_of_the_shifts": "The blank only adds HfO₂ to HfO₂, which should shift nothing, yet its vacuum step lies 0.41 ± 0.05 V from that of the stack with no layer, for an unknown cause. So the zero of these shifts is unsure by about that much, and those from the blank were mostly more negative than the measured ones.", "threshold_shift_of_all_cells_V": {"mean": -0.626, "standard_error": 0.07, "cells": 127, "mean_from_the_stack_with_no_layer": -0.213}, "r2SCAN": {"vacuum_step_hafnia_less_silica_eV": -1.196, "slab_gap_eV": 4.184, "highest_filled_state_shares": {"O": 0.89, "Si": 0.01, "Hf": 0.01, "Lu": 0.07, "La": 0.02}, "lowest_empty_state_shares": {"O": 0.41, "Si": 0.01, "Hf": 0.31, "Lu": 0.01, "La": 0.26}, "threshold_shift_V": -0.727, "largest_force_left_eV_per_angstrom": 0.074, "dopants": {"La": {"effective_coordination_number": 5.22, "oxygen_bond_angstrom": 2.416, "share_of_its_oxygens_on_Si": 0.5, "share_of_its_oxygens_on_Hf": 0.42}, "Lu": {"effective_coordination_number": 5.28, "oxygen_bond_angstrom": 2.214, "share_of_its_oxygens_on_Si": 0.65, "share_of_its_oxygens_on_Hf": 0.3}}, "Si_O_Si_bridges": 37, "oxygens_on_one_Si": 22, "O_O_bonds": 0}, "structure_from_the_learned_potentials": {"cell_angstrom": [10.5, 10.5, 31.0], "elements": "O O O O O O Si O Si Si Si O O O O O Si Si Si O O O O O O Si Si Si O O O Si O O O O Si O O O O Si O O O O Si Si O O Si Si O O Si O O O O O Si Si Si Si O O O Si O O O Si O O Hf O O Hf Hf Hf O O O Hf O O O O Hf O O O Hf O O Hf O O O O Hf O Hf O O Hf O O O O O O Hf Hf Hf O Hf Hf O O O Hf Hf O Hf O O O Hf O Hf O O O O O O O O Hf Hf O O Hf Lu La O O O O O La Lu O Lu Lu O La La Lu O Lu O O La O O O O O O La O O", "tags": "010001100100101110101101100111011110100001101111011100001100000110101010222211121121122122122121222111221222211122111111122211121211212121222211111111111111111111111111111111", "positions_angstrom": [[2.609, 7.785, 8.425], [9.608, 2.598, 12.27], [5.663, 5.964, 8.642], [4.306, 8.141, 6.477], [8.296, 1.01, 6.313], [0.603, 7.497, 10.523], [6.581, 0.077, 14.928], [8.242, 5.737, 7.637], [5.286, 4.387, 8.576], [0.688, 2.941, 12.013], [10.488, 8.053, 6.591], [6.395, 3.799, 7.566], [0.253, 0.927, 18.234], [2.153, 3.563, 5.857], [5.277, 3.854, 10.077], [2.423, 0.822, 14.778], [1.546, 10.423, 18.263], [8.825, 5.439, 6.15], [2.143, 7.101, 9.868], [3.838, 4.085, 7.914], [4.861, 1.255, 10.298], [1.063, 9.24, 17.333], [0.274, 1.742, 6.146], [6.387, 10.315, 13.258], [0.214, 10.054, 13.849], [6.728, 1.001, 6.644], [0.624, 3.317, 6.391], [6.817, 9.27, 12.019], [8.225, 7.172, 9.645], [5.062, 0.548, 15.331], [6.477, 1.127, 8.271], [5.732, 0.23, 9.427], [5.649, 8.16, 11.855], [6.844, 10.059, 10.506], [7.305, 2.316, 10.652], [6.797, 8.0, 7.661], [0.806, 4.418, 9.385], [1.538, 8.068, 6.073], [9.853, 0.628, 8.341], [2.889, 5.972, 6.401], [6.051, 10.086, 6.22], [4.037, 8.249, 12.207], [0.78, 3.115, 10.37], [4.785, 4.361, 5.497], [0.205, 2.168, 14.669], [2.042, 5.474, 9.593], [1.023, 0.946, 13.979], [9.867, 6.988, 9.488], [9.567, 6.902, 5.853], [10.008, 5.37, 9.593], [5.122, 3.978, 15.345], [3.663, 6.731, 15.035], [9.976, 4.324, 5.821], [4.895, 9.647, 8.541], [7.15, 6.618, 8.454], [6.222, 2.207, 5.66], [7.632, 1.272, 15.224], [3.202, 7.477, 11.02], [7.487, 4.775, 5.388], [0.604, 3.731, 7.945], [3.409, 4.463, 6.38], [5.507, 8.925, 7.223], [6.265, 3.812, 5.946], [5.738, 2.551, 10.941], [8.297, 8.763, 12.368], [0.049, 7.833, 8.242], [2.115, 6.178, 15.081], [2.859, 7.511, 6.841], [3.873, 7.407, 13.597], [9.984, 9.557, 6.242], [1.491, 1.536, 12.461], [9.77, 0.587, 6.734], [8.769, 3.627, 23.598], [1.776, 8.878, 23.605], [7.02, 10.292, 24.084], [3.52, 1.232, 25.612], [0.071, 7.492, 21.752], [3.513, 0.92, 20.323], [0.041, 6.123, 20.155], [5.271, 2.379, 25.186], [9.706, 4.955, 14.648], [1.807, 4.798, 19.971], [3.525, 8.923, 25.564], [10.448, 1.032, 20.438], [7.102, 7.558, 21.122], [1.773, 6.156, 23.796], [7.022, 6.483, 25.608], [5.112, 4.831, 19.991], [7.021, 5.042, 24.082], [1.772, 3.628, 23.601], [1.88, 7.31, 19.746], [5.274, 3.625, 23.6], [3.521, 10.291, 24.087], [6.939, 4.736, 21.962], [8.771, 8.876, 23.602], [6.8, 6.024, 19.557], [0.023, 6.482, 25.61], [5.27, 0.904, 23.798], [7.022, 1.233, 25.608], [9.539, 7.9, 19.51], [1.763, 3.449, 21.542], [7.123, 4.634, 18.14], [8.77, 2.38, 25.183], [3.523, 3.674, 25.558], [5.181, 9.946, 19.912], [1.774, 7.627, 25.188], [1.772, 0.906, 23.797], [0.021, 1.234, 25.61], [3.523, 6.481, 25.608], [6.75, 3.92, 15.114], [1.791, 3.374, 16.732], [3.518, 7.51, 21.779], [0.022, 10.293, 24.086], [3.522, 5.042, 24.082], [8.856, 8.669, 21.351], [6.931, 9.98, 21.889], [5.342, 3.44, 21.468], [3.468, 6.04, 20.384], [0.068, 4.826, 21.881], [1.65, 10.025, 19.886], [3.552, 2.31, 21.771], [5.272, 7.628, 25.184], [1.772, 2.379, 25.186], [0.021, 8.924, 25.561], [5.323, 8.569, 21.43], [3.451, 10.058, 21.866], [7.151, 2.293, 21.417], [8.772, 0.903, 23.796], [1.757, 8.631, 21.486], [5.27, 8.876, 23.599], [6.841, 0.728, 20.174], [3.492, 4.8, 21.985], [5.272, 6.154, 23.793], [10.497, 2.325, 21.925], [7.019, 8.925, 25.558], [3.896, 3.189, 14.601], [7.022, 3.676, 25.56], [7.167, 7.43, 18.034], [0.019, 3.675, 25.557], [0.021, 5.043, 24.083], [8.772, 7.628, 25.187], [8.772, 6.155, 23.796], [0.064, 10.032, 21.921], [8.749, 3.675, 21.463], [1.232, 4.216, 14.767], [8.918, 9.314, 17.599], [1.759, 2.057, 20.017], [7.076, 0.612, 18.154], [5.012, 3.234, 16.828], [4.951, 7.324, 19.626], [3.607, 9.759, 12.394], [5.345, 8.87, 17.582], [7.05, 2.607, 17.201], [5.329, 2.57, 12.463], [4.114, 1.077, 13.329], [8.715, 2.968, 14.337], [8.67, 5.344, 20.231], [9.064, 1.12, 10.353], [1.371, 7.032, 17.174], [0.094, 3.253, 17.99], [3.724, 7.716, 16.339], [3.328, 1.97, 16.39], [4.775, 5.581, 15.315], [1.347, 4.2, 12.697], [10.022, 8.002, 13.694], [8.754, 10.32, 20.068], [9.748, 7.685, 15.976], [8.998, 3.267, 16.645], [6.996, 9.264, 15.804], [3.063, 0.504, 18.07], [10.398, 5.483, 18.089], [8.344, 5.667, 16.46], [9.282, 2.614, 19.727], [5.182, 2.003, 19.872]]}, "structure_after_r2SCAN": {"cell_angstrom": [10.5, 10.5, 31.0], "elements": "O O O O O O Si O Si Si Si O O O O O Si Si Si O O O O O O Si Si Si O O O Si O O O O Si O O O O Si O O O O Si Si O O Si Si O O Si O O O O O Si Si Si Si O O O Si O O O Si O O Hf O O Hf Hf Hf O O O Hf O O O O Hf O O O Hf O O Hf O O O O Hf O Hf O O Hf O O O O O O Hf Hf Hf O Hf Hf O O O Hf Hf O Hf O O O Hf O Hf O O O O O O O O Hf Hf O O Hf Lu La O O O O O La Lu O Lu Lu O La La Lu O Lu O O La O O O O O O La O O", "tags": "010001100100101110101101100111011110100001101111011100001100000110101010222211121121122122122121222111221222211122111111122211121211212121222211111111111111111111111111111111", "positions_angstrom": [[2.609, 7.785, 8.425], [9.606, 2.662, 12.104], [5.663, 5.964, 8.642], [4.306, 8.141, 6.477], [8.296, 1.01, 6.313], [0.579, 7.489, 10.523], [6.422, 0.268, 14.683], [8.242, 5.737, 7.637], [5.286, 4.387, 8.576], [0.685, 3.008, 11.891], [10.488, 8.053, 6.591], [6.395, 3.799, 7.566], [-0.158, 1.169, 17.869], [2.153, 3.563, 5.857], [5.288, 3.866, 10.076], [2.24, 0.875, 14.713], [1.14, 10.675, 17.921], [8.825, 5.439, 6.15], [2.124, 7.111, 9.851], [3.838, 4.085, 7.914], [4.861, 1.281, 10.285], [0.704, 9.479, 16.99], [0.274, 1.742, 6.146], [6.461, 10.391, 13.064], [0.071, 10.171, 13.592], [6.728, 1.001, 6.644], [0.624, 3.317, 6.391], [6.813, 9.275, 11.908], [8.222, 7.158, 9.642], [4.876, 0.688, 15.021], [6.477, 1.127, 8.271], [5.717, 0.246, 9.409], [5.609, 8.203, 11.775], [6.852, 10.054, 10.414], [7.308, 2.317, 10.645], [6.797, 8.0, 7.661], [0.826, 4.428, 9.36], [1.538, 8.068, 6.073], [9.853, 0.628, 8.341], [2.889, 5.972, 6.401], [6.051, 10.086, 6.22], [4.004, 8.387, 12.089], [0.873, 3.091, 10.276], [4.785, 4.361, 5.497], [0.051, 2.298, 14.502], [2.045, 5.494, 9.562], [0.865, 1.034, 13.879], [9.857, 6.972, 9.475], [9.567, 6.902, 5.853], [10.011, 5.356, 9.592], [4.915, 4.134, 15.029], [3.424, 6.905, 14.866], [9.976, 4.324, 5.821], [4.895, 9.647, 8.541], [7.15, 6.618, 8.454], [6.222, 2.207, 5.66], [7.46, 1.466, 15.039], [3.166, 7.498, 11.002], [7.487, 4.775, 5.388], [0.604, 3.731, 7.945], [3.409, 4.463, 6.38], [5.507, 8.925, 7.223], [6.265, 3.812, 5.946], [5.754, 2.563, 10.929], [8.28, 8.698, 12.183], [0.049, 7.833, 8.242], [1.849, 6.428, 14.753], [2.859, 7.511, 6.841], [3.789, 7.715, 13.548], [9.984, 9.557, 6.242], [1.509, 1.648, 12.413], [9.77, 0.587, 6.734], [8.311, 3.894, 23.225], [1.318, 9.145, 23.232], [6.562, 10.559, 23.71], [3.062, 1.499, 25.239], [-0.371, 7.757, 21.42], [3.066, 1.179, 19.986], [-0.406, 6.397, 19.82], [4.813, 2.646, 24.813], [9.522, 5.178, 14.293], [1.361, 5.047, 19.588], [3.067, 9.19, 25.19], [9.989, 1.286, 20.077], [6.674, 7.832, 20.771], [1.315, 6.423, 23.422], [6.564, 6.75, 25.235], [4.67, 5.085, 19.602], [6.563, 5.309, 23.709], [1.314, 3.895, 23.228], [1.441, 7.579, 19.41], [4.817, 3.892, 23.226], [3.063, 10.558, 23.714], [6.478, 5.003, 21.588], [8.313, 9.143, 23.229], [6.376, 6.29, 19.174], [-0.435, 6.749, 25.237], [4.812, 1.172, 23.425], [6.564, 1.5, 25.235], [9.124, 8.175, 19.172], [1.313, 3.717, 21.171], [6.807, 4.892, 17.808], [8.313, 2.646, 24.81], [3.065, 3.941, 25.184], [4.74, 10.21, 19.57], [1.316, 7.894, 24.815], [1.314, 1.173, 23.424], [-0.437, 1.501, 25.237], [3.066, 6.748, 25.235], [6.54, 4.132, 14.776], [1.592, 3.643, 16.528], [3.074, 7.763, 21.424], [-0.436, 10.56, 23.713], [3.064, 5.309, 23.709], [8.419, 8.931, 21.0], [6.476, 10.249, 21.54], [4.888, 3.713, 21.09], [3.043, 6.31, 20.015], [-0.368, 5.092, 21.517], [1.197, 10.294, 19.544], [3.087, 2.578, 21.417], [4.814, 7.895, 24.811], [1.314, 2.646, 24.813], [-0.437, 9.191, 25.188], [4.884, 8.817, 21.068], [2.994, 10.317, 21.51], [6.71, 2.572, 21.046], [8.314, 1.17, 23.422], [1.311, 8.89, 21.131], [4.812, 9.143, 23.226], [6.393, 0.983, 19.842], [3.046, 5.067, 21.605], [4.814, 6.421, 23.42], [10.035, 2.594, 21.547], [6.561, 9.192, 25.185], [3.641, 3.356, 14.331], [6.564, 3.943, 25.187], [6.774, 7.68, 17.703], [-0.439, 3.942, 25.184], [-0.436, 5.31, 23.71], [8.314, 7.895, 24.814], [8.315, 6.422, 23.423], [-0.374, 10.304, 21.562], [8.296, 3.941, 21.082], [1.022, 4.418, 14.56], [8.576, 9.559, 17.246], [1.298, 2.339, 19.64], [6.664, 0.839, 17.843], [4.851, 3.381, 16.505], [4.535, 7.593, 19.297], [3.581, 9.906, 12.13], [4.999, 9.19, 17.25], [6.887, 2.837, 16.942], [5.336, 2.605, 12.45], [3.825, 1.263, 13.099], [8.547, 3.138, 14.081], [8.234, 5.637, 19.908], [9.054, 1.063, 10.351], [1.045, 7.268, 16.9], [-0.13, 3.544, 17.753], [3.421, 7.803, 16.226], [3.109, 2.205, 16.179], [4.499, 5.718, 15.087], [1.283, 4.323, 12.52], [10.058, 7.967, 13.411], [8.312, 10.583, 19.735], [9.498, 7.84, 15.654], [8.812, 3.54, 16.317], [6.772, 9.466, 15.604], [2.668, 0.744, 17.78], [10.012, 5.747, 17.766], [8.048, 5.91, 16.108], [8.822, 2.879, 19.33], [4.729, 2.257, 19.539]]}, "run_times": ["melt and quench of 2 cells with the learned potential PET-MAD, 64 runs (174 atoms): 2,757 to 5,370 s each on 4 vCPUs (AMD EPYC, Intel Xeon).", "r²SCAN relaxation, 128 runs (174 atoms): 119 to 1,285 s each on 16 vCPUs (AMD EPYC, Intel Xeon).", "HSE06 single point, 3 runs (174 atoms): 583 to 1,109 s each on 16 vCPUs (AMD EPYC, Intel Xeon)."]}